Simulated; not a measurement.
{"material": "YRh₂ on c-BN(001)", "family": "contacts to nitride semiconductors", "design": {"semiconductor": "c-BN", "face": "(001)", "contact": "YRh2"}, "name": "YRh₂ on c-BN(001)", "semiconductor": "c-BN", "semiconductor_face": "(001)", "contact": "YRh2", "contact_structure": "relaxed from COD 1537870", "contact_space_group": "Fd-3m", "spin": "none, so any magnetic order is left out", "terminating_element": null, "segregated_element": null, "method": "Periodic cells of alternating semiconductor and contact, each with two interfaces and its own orientation of the contact, which takes the strain. The learned potential PET-MAD chose each cell's endings and arrangement. Our DFT code then relaxed all but the semiconductor's middle in r²SCAN (PAW, 480 eV). A barrier joins r²SCAN's Fermi level to the bulk's HSE06 band edges through the electrostatic potential in that middle, with spin–orbit coupling in the valence edge. It and the interface energy are means of the cell's two interfaces. The interface energy is against the bulk semiconductor and the strained contact, whose strain energy is the learned potential's, at the chemical potentials given, which are in the middle of any range that is left free, and against the pure element for any added atoms. That with no reservoir has each cell at the potentials that favour it least, of those that the two crystals allow. A relaxation has settled once its forces are under 0.12 eV/Å and the next step promises under 0.03 eV, or once they are under 0.35 eV/Å and two steps have gained under 0.03 eV.", "check_against_measurements": {"summary": "This method failed its comparison with measurements on such contacts. Against published electron barriers of 13 contacts on GaN and AlN, it was 1.16 eV off (root mean square), though studies of n-type and p-type layers differ by more than that among themselves. Within one study, the difference between two contacts was 1.00 eV off, which is worse than the 0.42 eV of predicting none. AlGaN₂, BN, most compounds and interface energies are unchecked. That comparison came before the search was made to favour stoichiometric faces, and a rerun of most of its cases was still worse than predicting none. The calculated gaps of GaN and AlN are 3.15 and 5.61 eV, against a measured 3.43 (Liu et al., MRS Proceedings) and 6.02 (Physical Review B 82, 075208, 2010). So these values are this method's, and aren't known to be a real contact's.", "properties": {}}, "notes": ["every interface is clean and at 0 K; the search lets the outer 3 to 4 Å of each crystal mix, which for a reactive metal can take up most or all of the contact, as that may be only 11 Å thick", "the search is short and can miss the lowest arrangement, and the barriers have no image lowering or band bending", "the k-mesh is shifted to leave out the zone's centre, so states at a band's very edge aren't sampled; a negative barrier means that the Fermi level lies in the band, and its size is rough", "VASP supplied the band edges' small steps from the k-mesh to the true extrema, and the spin–orbit shift", "in choosing the cells, any more or less N than a stoichiometric face has was priced at whichever end of the semiconductor's range of chemical potentials favours it least"], "electron_barrier_eV": 3.72, "hole_barrier_eV": 2.06, "hse06_band_gap_eV": 5.78, "interface_energy_J_per_m2": 3.48, "interface_energy_with_no_reservoir_J_per_m2": 3.83, "values_are": "means over the cells", "cells_without_a_result": 0, "barrier_standard_error_eV": 0.53, "barrier_standard_error_is": "from these cells' scatter", "chemical_potentials_against_the_elements_eV": {"B": -1.32, "N": -1.32, "Y": -1.18, "Rh": -0.59}, "cells": [{"contact_face": "(100)", "contact_strains_percent": [-3.6, -3.6], "area_angstrom2": 26.1, "formula": "B40N40Rh15Y8", "electron_barrier_eV": 4.25, "hole_barrier_eV": 1.53, "interface_energy_J_per_m2": 3.43, "rough_electron_barriers_at_the_semiconductors_upper_and_lower_faces_from_the_field_in_its_middle_eV": [4.18, 4.32], "k_mesh": [6, 6, 1], "largest_force_eV_per_angstrom": 0.279, "relaxation_settled": true, "thickest_mixed_layer_angstrom": 0.0, "contact_atoms": 23, "contact_atoms_over_3.6_angstrom_from_the_semiconductors": 15, "structure_from_the_learned_potential": {"lattice_angstrom": [[5.11, 0.0, 0.0], [0.0, 5.11, 0.0], [1.287, -0.586, 33.671]], "species": ["Rh", "Rh", "Y", "Rh", "Rh", "Y", "B", "B", "N", "N", "N", "N", "B", "B", "B", "B", "N", "N", "N", "N", "B", "B", "B", "B", "N", "N", "N", "N", "B", "B", "B", "B", "N", "N", "N", "N", "B", "B", "B", "B", "N", "N", "N", "N", "B", "B", "B", "B", "N", "N", "N", "N", "B", "B", "B", "B", "N", "N", "N", "N", "B", "B", "B", "B", "N", "N", "N", "N", "B", "B", "B", "B", "N", "N", "N", "N", "B", "B", "B", "B", "N", "N", "N", "N", "B", "B", "Rh", "Y", "Rh", "Rh", "Y", "Rh", "Rh", "Y", "Rh", "Rh", "Y", "Rh", "Rh", "Y", "Rh", "Rh", "Y"], "cartesian_positions_angstrom": [[3.819, 1.845, -12.81], [1.271, 1.849, -12.8], [5.102, 4.201, -11.901], [2.545, 0.539, -11.056], [2.549, 3.181, -10.62], [-0.006, 1.395, -9.567], [1.467, 3.802, -8.89], [3.63, 3.801, -8.888], [3.846, 5.05, -8.15], [1.259, 5.051, -8.148], [3.851, 2.612, -8.067], [1.251, 2.614, -8.07], [2.556, 0.025, -7.274], [5.107, 5.076, -7.236], [2.551, 2.534, -7.225], [5.108, 2.588, -7.182], [2.556, 1.269, -6.332], [5.108, 1.271, -6.324], [2.552, 3.841, -6.305], [5.105, 3.841, -6.274], [3.835, 1.274, -5.421], [1.276, 1.273, -5.423], [1.282, 3.84, -5.406], [3.821, 3.841, -5.405], [1.28, 2.553, -4.514], [3.827, 2.554, -4.514], [3.83, 0.006, -4.508], [1.278, 0.006, -4.507], [2.554, 2.551, -3.61], [2.555, 0.004, -3.607], [5.109, 2.552, -3.614], [5.109, 0.003, -3.607], [2.555, 3.832, -2.71], [2.555, 1.278, -2.71], [5.11, 3.832, -2.71], [5.11, 1.278, -2.71], [3.832, 1.278, -1.807], [3.832, 3.832, -1.807], [1.278, 1.278, -1.807], [1.278, 3.832, -1.807], [3.832, 2.555, -0.903], [3.832, 5.11, -0.903], [1.278, 2.555, -0.903], [1.278, 5.11, -0.903], [0.0, 0.0, 0.0], [0.0, 2.555, 0.0], [2.555, 0.0, 0.0], [2.555, 2.555, 0.0], [0.0, 1.278, 0.903], [0.0, 3.832, 0.903], [2.555, 1.278, 0.903], [2.555, 3.832, 0.903], [1.278, 3.832, 1.807], [1.278, 1.278, 1.807], [3.832, 3.832, 1.807], [3.832, 1.278, 1.807], [1.278, 5.11, 2.71], [1.278, 2.555, 2.71], [3.832, 5.11, 2.71], [3.832, 2.555, 2.71], [2.559, 2.558, 3.613], [2.559, 0.001, 3.612], [-0.003, 2.557, 3.612], [-0.003, 0.003, 3.612], [2.562, 1.278, 4.508], [5.108, 1.28, 4.509], [2.56, 3.835, 4.51], [5.108, 3.834, 4.508], [1.281, 1.278, 5.404], [1.279, 3.833, 5.404], [3.836, 1.281, 5.421], [3.835, 3.836, 5.426], [1.28, 2.558, 6.288], [1.284, 5.107, 6.287], [3.837, 2.554, 6.325], [3.837, 0.008, 6.325], [0.011, 2.54, 7.227], [2.554, 0.02, 7.227], [2.553, 2.539, 7.225], [0.013, 0.019, 7.225], [2.482, 3.834, 8.088], [0.084, 3.835, 8.091], [0.069, 1.279, 8.101], [2.497, 1.281, 8.102], [1.282, 1.283, 8.948], [1.284, 3.834, 8.972], [3.837, 3.831, 9.598], [3.838, 1.274, 9.977], [1.282, 2.572, 10.816], [1.284, 5.075, 10.822], [3.84, 3.831, 12.252], [5.134, 1.275, 12.908], [2.542, 1.28, 12.908], [1.285, 3.834, 14.054], [3.836, 0.013, 14.939], [3.84, 2.54, 14.948], [1.282, 1.279, 15.942], [2.562, 3.835, 16.91], [0.003, 3.839, 16.909], [3.837, 1.266, 17.916], [1.28, 2.548, 18.866], [1.283, -0.01, 18.897], [3.834, 3.803, 19.85]]}, "structure_relaxed_in_r2scan": {"lattice_angstrom": [[5.11, 0.0, 0.0], [0.0, 5.11, 0.0], [1.289, -0.604, 33.634]], "species": ["Rh", "Rh", "Y", "Rh", "Rh", "Y", "B", "B", "N", "N", "N", "N", "B", "B", "B", "B", "N", "N", "N", "N", "B", "B", "B", "B", "N", "N", "N", "N", "B", "B", "B", "B", "N", "N", "N", "N", "B", "B", "B", "B", "N", "N", "N", "N", "B", "B", "B", "B", "N", "N", "N", "N", "B", "B", "B", "B", "N", "N", "N", "N", "B", "B", "B", "B", "N", "N", "N", "N", "B", "B", "B", "B", "N", "N", "N", "N", "B", "B", "B", "B", "N", "N", "N", "N", "B", "B", "Rh", "Y", "Rh", "Rh", "Y", "Rh", "Rh", "Y", "Rh", "Rh", "Y", "Rh", "Rh", "Y", "Rh", "Rh", "Y"], "cartesian_positions_angstrom": [[3.822, 1.842, -12.8], [1.266, 1.843, -12.799], [5.1, 4.184, -11.865], [2.544, 0.528, -11.024], [2.547, 3.159, -10.622], [-0.008, 1.381, -9.537], [1.472, 3.806, -8.875], [3.63, 3.807, -8.878], [3.847, 5.054, -8.162], [1.242, 5.052, -8.161], [3.855, 2.61, -8.089], [1.246, 2.604, -8.094], [2.543, 0.033, -7.284], [5.099, 5.065, -7.22], [2.549, 2.534, -7.235], [5.109, 2.594, -7.172], [2.549, 1.273, -6.344], [5.102, 1.267, -6.322], [2.55, 3.847, -6.319], [5.111, 3.84, -6.27], [3.824, 1.269, -5.423], [1.272, 1.271, -5.425], [1.284, 3.839, -5.406], [3.822, 3.838, -5.413], [1.286, 2.549, -4.52], [3.824, 2.551, -4.519], [3.828, 0.001, -4.513], [1.278, 0.006, -4.509], [2.553, 2.551, -3.608], [2.554, 0.004, -3.609], [5.112, 2.552, -3.619], [5.106, 0.002, -3.61], [2.555, 3.832, -2.71], [2.555, 1.278, -2.71], [5.11, 3.832, -2.71], [5.11, 1.278, -2.71], [3.832, 1.278, -1.807], [3.832, 3.832, -1.807], [1.278, 1.278, -1.807], [1.278, 3.832, -1.807], [3.832, 2.555, -0.903], [3.832, 5.11, -0.903], [1.278, 2.555, -0.903], [1.278, 5.11, -0.903], [0.0, 0.0, 0.0], [0.0, 2.555, 0.0], [2.555, 0.0, 0.0], [2.555, 2.555, 0.0], [0.0, 1.278, 0.903], [0.0, 3.832, 0.903], [2.555, 1.278, 0.903], [2.555, 3.832, 0.903], [1.278, 3.832, 1.807], [1.278, 1.278, 1.807], [3.832, 3.832, 1.807], [3.832, 1.278, 1.807], [1.278, 5.11, 2.71], [1.278, 2.555, 2.71], [3.832, 5.11, 2.71], [3.832, 2.555, 2.71], [2.558, 2.557, 3.61], [2.557, 0.003, 3.609], [-0.002, 2.553, 3.61], [-0.002, -0.006, 3.609], [2.559, 1.279, 4.509], [5.108, 1.272, 4.508], [2.559, 3.836, 4.51], [5.101, 3.829, 4.51], [1.279, 1.28, 5.396], [1.274, 3.833, 5.399], [3.832, 1.279, 5.417], [3.831, 3.833, 5.419], [1.273, 2.556, 6.291], [1.276, 5.113, 6.287], [3.829, 2.556, 6.332], [3.828, 0.002, 6.331], [0.006, 2.534, 7.22], [2.541, 0.022, 7.219], [2.542, 2.535, 7.22], [0.008, 0.022, 7.216], [2.461, 3.834, 8.097], [0.089, 3.834, 8.096], [0.055, 1.276, 8.114], [2.497, 1.278, 8.114], [1.276, 1.278, 8.946], [1.275, 3.833, 8.981], [3.831, 3.829, 9.538], [3.831, 1.274, 9.956], [1.277, 2.576, 10.858], [1.277, 5.096, 10.859], [3.833, 3.832, 12.203], [5.124, 1.279, 12.932], [2.541, 1.279, 12.932], [1.278, 3.833, 14.048], [3.833, 0.013, 14.935], [3.833, 2.538, 14.942], [1.278, 1.276, 15.949], [2.556, 3.826, 16.894], [-0.0, 3.827, 16.894], [3.833, 1.263, 17.914], [1.278, 2.545, 18.862], [1.279, -0.027, 18.87], [3.833, 3.8, 19.87]]}}, {"contact_face": "(110)", "contact_strains_percent": [2.2, -3.6], "area_angstrom2": 39.2, "formula": "B53N52Rh22Y12", "electron_barrier_eV": 3.18, "hole_barrier_eV": 2.6, "interface_energy_J_per_m2": 3.54, "rough_electron_barriers_at_the_semiconductors_upper_and_lower_faces_from_the_field_in_its_middle_eV": [2.75, 3.62], "k_mesh": [6, 4, 1], "largest_force_eV_per_angstrom": 0.291, "relaxation_settled": true, "thickest_mixed_layer_angstrom": 0.2, "contact_atoms": 34, "contact_atoms_over_3.6_angstrom_from_the_semiconductors": 22, "structure_from_the_learned_potential": {"lattice_angstrom": [[5.11, 0.0, 0.0], [0.0, 7.665, 0.0], [-1.541, -1.504, 31.519]], "species": ["Y", "Y", "Rh", "Rh", "Rh", "Rh", "Rh", "Rh", "Y", "Y", "B", "B", "B", "B", "N", "N", "N", "N", "N", "N", "B", "B", "B", "B", "B", "B", "N", "N", "N", "N", "N", "N", "B", "B", "B", "B", "B", "B", "N", "N", "N", "N", "N", "N", "B", "B", "B", "B", "B", "B", "N", "N", "N", "N", "N", "N", "B", "B", "B", "B", "B", "B", "N", "N", "N", "N", "N", "N", "B", "B", "B", "B", "B", "B", "N", "N", "N", "N", "N", "N", "B", "B", "B", "B", "B", "B", "N", "N", "N", "N", "N", "N", "B", "B", "B", "B", "B", "B", "N", "N", "N", "N", "N", "N", "B", "B", "B", "B", "B", "B", "N", "N", "N", "N", "Rh", "B", "Y", "Y", "Rh", "Rh", "Rh", "Rh", "Rh", "Y", "Y", "Rh", "Rh", "Rh", "Y", "Y", "Rh", "Rh", "Rh", "Rh", "Y", "Y", "Rh", "Rh", "Rh"], "cartesian_positions_angstrom": [[5.109, 1.09, -11.209], [2.552, 6.563, -11.213], [3.829, 3.827, -11.023], [1.275, 3.826, -11.022], [5.107, 5.433, -9.286], [2.552, 2.228, -9.282], [3.83, -0.0, -8.829], [1.274, 7.663, -8.829], [-0.003, 2.641, -8.248], [2.551, 5.021, -8.246], [2.554, 2.489, -7.167], [-0.002, 5.176, -7.168], [2.553, -0.0, -7.127], [-0.002, 7.664, -7.126], [0.0, 3.949, -6.34], [2.554, 3.716, -6.339], [2.553, 1.264, -6.313], [-0.002, 6.4, -6.312], [-0.001, 1.216, -6.291], [2.553, 6.45, -6.29], [3.833, 3.833, -5.449], [1.278, 3.833, -5.448], [1.246, 1.274, -5.397], [3.863, 1.275, -5.397], [1.308, 6.39, -5.396], [3.802, 6.39, -5.396], [3.849, 2.557, -4.519], [1.294, 5.108, -4.518], [1.262, 2.556, -4.519], [3.817, 5.108, -4.518], [1.277, 7.664, -4.492], [3.832, 0.0, -4.492], [2.556, -0.0, -3.598], [2.556, 2.558, -3.62], [2.556, 5.11, -3.608], [5.111, 0.0, -3.597], [5.111, 2.556, -3.609], [5.111, 5.108, -3.62], [2.555, 1.278, -2.71], [2.555, 3.832, -2.71], [2.555, 6.387, -2.71], [5.11, 1.278, -2.71], [5.11, 3.832, -2.71], [5.11, 6.387, -2.71], [3.832, 6.387, -1.807], [3.832, 1.278, -1.807], [3.832, 3.832, -1.807], [1.278, 6.387, -1.807], [1.278, 1.278, -1.807], [1.278, 3.832, -1.807], [3.832, 7.665, -0.903], [3.832, 2.555, -0.903], [3.832, 5.11, -0.903], [1.278, 7.665, -0.903], [1.278, 2.555, -0.903], [1.278, 5.11, -0.903], [0.0, 5.11, 0.0], [0.0, 0.0, 0.0], [0.0, 2.555, 0.0], [2.555, 5.11, 0.0], [2.555, 0.0, 0.0], [2.555, 2.555, 0.0], [0.0, 6.387, 0.903], [0.0, 1.278, 0.903], [0.0, 3.832, 0.903], [2.555, 6.387, 0.903], [2.555, 1.278, 0.903], [2.555, 3.832, 0.903], [1.278, 3.832, 1.807], [1.278, 6.387, 1.807], [1.278, 1.278, 1.807], [3.832, 3.832, 1.807], [3.832, 6.387, 1.807], [3.832, 1.278, 1.807], [1.278, 5.11, 2.71], [1.278, 7.665, 2.71], [1.278, 2.555, 2.71], [3.832, 5.11, 2.71], [3.832, 7.665, 2.71], [3.832, 2.555, 2.71], [2.556, 2.556, 3.606], [2.556, 5.108, 3.605], [2.559, 0.005, 3.598], [0.0, 2.552, 3.602], [-0.0, 5.11, 3.599], [-0.002, 0.002, 3.602], [5.11, 6.396, 4.504], [5.104, 3.826, 4.503], [2.56, 6.393, 4.504], [2.556, 3.824, 4.519], [2.558, 1.28, 4.521], [0.0, 1.274, 4.522], [1.288, 6.402, 5.376], [1.262, 3.84, 5.387], [3.828, 6.41, 5.39], [1.287, 1.254, 5.401], [3.844, 3.832, 5.404], [3.828, 1.252, 5.422], [1.263, 5.104, 6.285], [3.834, 5.105, 6.291], [1.291, 7.654, 6.308], [1.265, 2.577, 6.315], [3.837, 0.004, 6.35], [3.851, 2.542, 6.377], [5.095, 5.388, 7.027], [0.03, 2.28, 7.131], [2.531, 2.653, 7.211], [2.534, 7.542, 7.249], [2.554, 5.165, 7.245], [0.047, 7.607, 7.284], [2.541, 3.892, 8.063], [5.1, 6.3, 8.097], [0.219, 1.219, 8.102], [2.519, 6.356, 8.109], [2.122, 1.604, 9.013], [3.281, 3.529, 9.246], [1.155, 5.096, 9.663], [3.744, 7.172, 9.766], [4.747, 2.257, 9.756], [3.591, 4.206, 11.154], [1.062, 0.472, 11.237], [4.89, 6.117, 12.402], [2.325, 6.161, 12.425], [3.582, 1.34, 12.464], [1.016, 3.326, 12.474], [0.997, 0.369, 13.842], [3.571, 4.288, 13.846], [4.85, 2.33, 15.103], [3.568, 7.127, 15.124], [1.014, 5.203, 15.136], [2.296, 2.32, 15.096], [3.567, 4.204, 16.528], [1.011, 0.435, 16.526], [2.291, 6.158, 17.8], [1.013, 3.26, 17.738], [3.568, 1.384, 17.741], [4.845, 6.155, 17.799], [1.012, 0.401, 19.206], [3.567, 4.238, 19.2]]}, "structure_relaxed_in_r2scan": {"lattice_angstrom": [[5.11, 0.0, 0.0], [0.0, 7.665, 0.0], [-1.548, -1.481, 31.469]], "species": ["Y", "Y", "Rh", "Rh", "Rh", "Rh", "Rh", "Rh", "Y", "Y", "B", "B", "B", "B", "N", "N", "N", "N", "N", "N", "B", "B", "B", "B", "B", "B", "N", "N", "N", "N", "N", "N", "B", "B", "B", "B", "B", "B", "N", "N", "N", "N", "N", "N", "B", "B", "B", "B", "B", "B", "N", "N", "N", "N", "N", "N", "B", "B", "B", "B", "B", "B", "N", "N", "N", "N", "N", "N", "B", "B", "B", "B", "B", "B", "N", "N", "N", "N", "N", "N", "B", "B", "B", "B", "B", "B", "N", "N", "N", "N", "N", "N", "B", "B", "B", "B", "B", "B", "N", "N", "N", "N", "N", "N", "B", "B", "B", "B", "B", "B", "N", "N", "N", "N", "Rh", "B", "Y", "Y", "Rh", "Rh", "Rh", "Rh", "Rh", "Y", "Y", "Rh", "Rh", "Rh", "Y", "Y", "Rh", "Rh", "Rh", "Rh", "Y", "Y", "Rh", "Rh", "Rh"], "cartesian_positions_angstrom": [[5.092, 1.08, -11.208], [2.536, 6.58, -11.219], [3.81, 3.84, -11.056], [1.257, 3.832, -11.053], [5.099, 5.405, -9.311], [2.54, 2.261, -9.307], [3.82, -0.002, -8.822], [1.266, 7.666, -8.82], [-0.014, 2.63, -8.252], [2.544, 5.038, -8.254], [2.543, 2.489, -7.167], [-0.01, 5.181, -7.172], [2.545, -0.012, -7.129], [-0.011, 7.681, -7.128], [-0.009, 3.951, -6.355], [2.546, 3.723, -6.355], [2.545, 1.261, -6.312], [-0.009, 6.404, -6.314], [-0.011, 1.228, -6.299], [2.545, 6.443, -6.296], [3.824, 3.835, -5.452], [1.268, 3.834, -5.451], [1.233, 1.277, -5.403], [3.857, 1.278, -5.401], [1.299, 6.394, -5.4], [3.792, 6.391, -5.4], [3.843, 2.561, -4.521], [1.289, 5.11, -4.522], [1.26, 2.558, -4.52], [3.814, 5.108, -4.518], [1.273, 7.67, -4.493], [3.831, 0.002, -4.495], [2.553, -0.003, -3.61], [2.552, 2.56, -3.626], [2.55, 5.111, -3.616], [5.106, 0.004, -3.607], [5.106, 2.553, -3.616], [5.108, 5.105, -3.626], [2.555, 1.278, -2.71], [2.555, 3.832, -2.71], [2.555, 6.387, -2.71], [5.11, 1.278, -2.71], [5.11, 3.832, -2.71], [5.11, 6.387, -2.71], [3.832, 6.387, -1.807], [3.832, 1.278, -1.807], [3.832, 3.832, -1.807], [1.278, 6.387, -1.807], [1.278, 1.278, -1.807], [1.278, 3.832, -1.807], [3.832, 7.665, -0.903], [3.832, 2.555, -0.903], [3.832, 5.11, -0.903], [1.278, 7.665, -0.903], [1.278, 2.555, -0.903], [1.278, 5.11, -0.903], [0.0, 5.11, 0.0], [0.0, 0.0, 0.0], [0.0, 2.555, 0.0], [2.555, 5.11, 0.0], [2.555, 0.0, 0.0], [2.555, 2.555, 0.0], [0.0, 6.387, 0.903], [0.0, 1.278, 0.903], [0.0, 3.832, 0.903], [2.555, 6.387, 0.903], [2.555, 1.278, 0.903], [2.555, 3.832, 0.903], [1.278, 3.832, 1.807], [1.278, 6.387, 1.807], [1.278, 1.278, 1.807], [3.832, 3.832, 1.807], [3.832, 6.387, 1.807], [3.832, 1.278, 1.807], [1.278, 5.11, 2.71], [1.278, 7.665, 2.71], [1.278, 2.555, 2.71], [3.832, 5.11, 2.71], [3.832, 7.665, 2.71], [3.832, 2.555, 2.71], [2.556, 2.553, 3.612], [2.559, 5.096, 3.604], [2.557, 0.002, 3.599], [-0.001, 2.55, 3.607], [-0.003, 5.106, 3.604], [-0.002, 0.003, 3.602], [5.104, 6.397, 4.501], [5.106, 3.823, 4.511], [2.556, 6.385, 4.497], [2.553, 3.821, 4.524], [2.559, 1.275, 4.519], [-0.001, 1.274, 4.524], [1.283, 6.401, 5.38], [1.265, 3.833, 5.403], [3.822, 6.409, 5.399], [1.286, 1.258, 5.416], [3.84, 3.823, 5.418], [3.827, 1.258, 5.439], [1.263, 5.102, 6.288], [3.828, 5.103, 6.295], [1.29, 7.648, 6.303], [1.263, 2.573, 6.323], [3.825, 0.003, 6.351], [3.842, 2.538, 6.378], [5.089, 5.369, 7.036], [0.026, 2.324, 7.193], [2.528, 2.654, 7.219], [2.518, 7.569, 7.256], [2.556, 5.167, 7.258], [0.046, 7.595, 7.267], [2.529, 3.898, 8.076], [5.093, 6.296, 8.097], [0.208, 1.193, 8.098], [2.525, 6.372, 8.106], [2.159, 1.611, 9.037], [3.284, 3.588, 9.251], [1.167, 5.154, 9.629], [3.777, 7.225, 9.701], [4.774, 2.34, 9.678], [3.574, 4.271, 11.161], [1.038, 0.54, 11.25], [4.833, 6.19, 12.439], [2.27, 6.206, 12.42], [3.545, 1.397, 12.417], [0.971, 3.358, 12.4], [0.971, 0.397, 13.843], [3.524, 4.336, 13.837], [4.81, 2.352, 15.089], [3.53, 7.164, 15.098], [0.973, 5.218, 15.102], [2.255, 2.371, 15.068], [3.546, 4.243, 16.482], [0.985, 0.453, 16.481], [2.271, 6.193, 17.746], [0.992, 3.295, 17.693], [3.545, 1.399, 17.702], [4.826, 6.181, 17.764], [0.989, 0.417, 19.203], [3.54, 4.269, 19.168]]}}], "notes_on_the_results": {"notes": ["the search could add or remove atoms at the chemical potentials given, as if from a reservoir, and the interface energy includes what that gained; had the two crystals been their only source, with pure elements left over, the same cells would give 3.83 J/m², or less if those elements reacted in turn"]}, "run_times": ["structure search with the learned potential PET-MAD, 2 runs (103 to 139 atoms): 636 to 920 s each on 16 vCPUs (AMD EPYC).", "r²SCAN relaxation in our DFT code, 2 runs (103 to 139 atoms): 171 to 310 s each on 16 vCPUs (Intel Xeon).", "r²SCAN single point in our DFT code (103 atoms): 732 s on 16 vCPUs (Intel Xeon).", "r²SCAN single point in our DFT code (139 atoms): 115 s on 16 vCPUs (Intel Xeon)."]}